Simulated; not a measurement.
{"material": "amorphous Al₃₅Sn₃₁In₂₀Ga₁₄ oxide", "nominal_atomic_percent": {"Al": 13.18, "Ga": 5.27, "In": 7.53, "O": 62.34, "Sn": 11.68}, "how_its_cells_were_made": "The learned potential PET-MAD-S 1.6 cooled 6 melts of about 100 atoms (starting temperature 3300 to 3600 K) at 73 to 80 K/ps, with its pressure corrected to DFT's, to 45% of their starting temperature, and then to 300 K in a few ps. VASP, in r²SCAN+rVV10 without spin, then relaxed each glass's atoms and volume at 0 K. Springs kept the hot anions from pairing. So fast a quench leaves more disorder than a real glass has, and the composition may really crystallise or unmix.", "cell": "Number 4 of 6. One cell's values scatter about the glass's.", "atoms_in_the_cell": {"Al": 14, "Ga": 5, "In": 7, "O": 63, "Sn": 12}, "structure": {"method": "A learned potential's quench, last relaxed in r²SCAN+rVV10 by our DFT code.", "cubic_cell_side_angstrom": 10.638, "positions_angstrom": {"Al": [[6.39, 3.34, 6.16], [8.41, 9.15, 9.24], [3.79, 9.4, 5.25], [6.32, 8.0, 0.48], [8.65, 1.06, 6.87], [3.33, 9.79, 8.32], [5.72, 8.24, 8.14], [8.51, 1.92, 3.86], [1.63, 4.16, 0.37], [6.76, 5.97, 6.91], [5.03, 5.1, 1.6], [9.03, 4.22, 6.16], [2.08, 1.12, 9.78], [10.01, 0.72, 9.79]], "Ga": [[0.85, 1.72, 2.1], [2.34, 6.85, 1.8], [6.38, 3.82, 9.05], [0.18, 7.51, 4.23], [10.17, 10.47, 4.53]], "In": [[9.28, 8.64, 1.88], [4.51, 2.33, 0.41], [3.58, 4.01, 6.64], [0.89, 8.45, 10.14], [10.1, 7.09, 7.24], [9.17, 6.01, 10.62], [5.14, 0.93, 6.77]], "O": [[0.2, 4.54, 10.05], [9.46, 9.78, 10.59], [8.88, 10.61, 8.29], [5.07, 9.87, 7.89], [2.5, 2.84, 10.26], [3.87, 6.11, 2.57], [0.7, 0.93, 0.45], [4.93, 4.38, 10.44], [0.16, 9.17, 3.36], [8.11, 5.94, 5.56], [0.63, 1.46, 8.65], [4.28, 3.41, 2.2], [9.53, 2.62, 6.9], [5.02, 0.78, 2.66], [5.8, 6.33, 8.39], [9.58, 8.5, 5.69], [3.09, 5.55, 7.93], [10.07, 4.46, 4.57], [1.01, 6.83, 5.74], [0.28, 0.24, 6.12], [1.66, 3.26, 7.09], [1.15, 7.39, 8.4], [9.09, 7.01, 3.49], [3.89, 7.98, 8.76], [5.6, 5.13, 5.81], [5.56, 9.98, 5.26], [6.72, 8.74, 9.55], [2.67, 9.27, 6.7], [2.45, 0.93, 2.54], [7.7, 4.63, 10.1], [3.76, 9.11, 3.48], [2.53, 5.7, 0.31], [6.16, 7.63, 3.91], [5.16, 3.25, 7.75], [5.5, 9.25, 1.4], [2.44, 8.5, 1.04], [6.9, 7.81, 6.79], [2.02, 2.66, 4.55], [9.24, 2.29, 9.95], [1.18, 6.32, 3.13], [7.7, 2.03, 2.34], [3.66, 0.49, 10.63], [4.93, 2.65, 5.29], [7.92, 9.48, 3.37], [6.28, 5.17, 2.93], [7.86, 7.43, 1.0], [5.2, 6.68, 0.52], [3.32, 0.59, 5.29], [6.45, 2.3, 10.25], [1.21, 3.61, 2.05], [7.83, 3.39, 4.81], [9.11, 7.56, 8.97], [10.02, 5.04, 7.4], [8.55, 0.64, 5.11], [7.01, 1.74, 6.85], [10.19, 1.41, 3.35], [3.06, 5.06, 4.9], [10.63, 7.26, 0.88], [1.86, 9.98, 9.3], [8.97, 4.53, 1.75], [7.44, 4.34, 7.33], [4.04, 7.55, 5.64], [3.17, 1.01, 7.99]], "Sn": [[4.76, 6.19, 4.32], [2.55, 7.26, 6.99], [1.34, 4.47, 3.97], [0.01, 3.4, 8.42], [1.79, 1.34, 6.49], [4.11, 6.07, 9.58], [3.53, 10.05, 1.69], [7.82, 8.01, 4.95], [8.04, 3.01, 0.69], [5.91, 9.68, 3.32], [3.8, 2.02, 3.71], [8.25, 5.12, 3.51]]}}, "density": {"method": "The volume that VASP's r²SCAN+rVV10 gave after the learned potential's quench.", "known_error": "It was 4% from the measured density (root mean square) in 45 oxide glasses and dense films.", "g_per_cm3": 5.46}, "thermal_conductivity": {"method": "Calculated by the harmonic theory of Allen and Feldman, in r²SCAN+rVV10 without spin, by our plane-wave PAW DFT code. That relaxed the cell's atoms again at its volume, to 0.003 eV/Å, and found its force constants by perturbation theory, at 500 eV and Γ. They were interpolated to 4×4×4 wavevectors, with the long-ranged forces of the Born charges. A mode's diffusivity sums its couplings to the others by the heat flux, and we gave that sum's delta function a Gaussian's standard deviation of 1.3 meV, which is four spacings of the lower half of the modes. The modes have Bose–Einstein statistics, and the structure is frozen at every temperature. Anharmonicity, the long free paths of sound waves, any electrons' heat and a film's interfaces are left out.", "known_error": "It usually reads low, and it failed its check on films. For about 55 bulk oxide glasses at room temperature, it gave a median 0.8 of the measured value, and 0.65 to 1.1 for eight in ten. About a quarter of those were measured as diffusivities, which we multiplied by our own heat capacities. For 19 oxide and nitride films the median was 0.8 too, but that range was 0.5 to 1.6, and it predicted the changes between one laboratory's films no better than assuming none. In–Zn and In–Ga–Zn oxides read 0.45 to 0.75, and no oxide of Hf or Zr could be checked. Other temperatures are nearly unchecked, and the cold values can be much lower still, as Si₃N₄'s was at 100 K.", "at_300_k_w_per_m_k": 0.832, "along_x_y_and_z_at_300_k_w_per_m_k": [0.788, 0.883, 0.826], "by_temperature_w_per_m_k": {"100 K": 0.392, "150 K": 0.555, "200 K": 0.677, "250 K": 0.767, "300 K": 0.832, "400 K": 0.915, "500 K": 0.962, "600 K": 0.99}}, "dielectric_response": {"method": "Perturbation theory in r²SCAN+rVV10 by our DFT code, on a shifted 2×2×2 mesh, with the ions' part from the harmonic modes at Γ. One soft mode can dominate that part in a cell.", "known_error": "These weren't themselves checked against measurements. In 356 oxide cells both constants were a median 2% above those of a method in VASP, whose static constant erred by about 25% against measured oxides. That one was 1.6 to 1.8 times too high for five of nine films with much La or Zr, and only 0.4 to 0.6 of the four highest measured constants, those of Nb₂O₅, SrTa₂O₆, LaLuO₃ and a bismuth borate.", "electronic_dielectric_constant": 3.67, "static_dielectric_constant": 12.8, "mean_born_charges_e": {"Al": 2.91, "Ga": 3.02, "In": 3.24, "O": -2.0, "Sn": 3.95}}, "run_times": ["r²SCAN+rVV10 relaxation, perturbation theory with a field and Allen–Feldman sums in our DFT code (101 atoms): 486 s on 16 vCPUs (AMD EPYC)."]}